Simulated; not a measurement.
{"formula": "La2RuPt3As4", "space_group": "P-4m2", "property": "magnetic ground state among collinear orders", "method": {"name": "r²SCAN", "program": "dft", "known_error": "On metals with no moment on V to Ni or in an f shell in our tests, it told rightly whether a magnet has a net moment or is an antiferromagnet in 4 of 7, gave moments to 7 of 18 that have no magnetic order, and made weak magnets' moments several times too large. Its competing phases and elements may have used any of our builds. Put on one zero, their energies agreed within 0.13 meV per atom in nine of ten, but about one magnetic run in fifty ended in another state."}, "notes": ["The moments are spins alone, and a site's is that within a sphere whose radius is about 0.4 of its atom's shortest bond.", "The values with spin–orbit coupling rest on a further run, with no atom moved and the spins started along c. All the others leave it out.", "The magnetic orders were compared without spin–orbit coupling, which is strong on Ru, and can change which is lowest.", "r²SCAN can give a metal moments that are too large, or that the real one lacks, and can choose the wrong order."], "caution": "Some of these results are doubtful; see the notes after them.", "values": {"magnetic_order": "antiferromagnetic", "kind_of_order_is_decided_in_this_method": true, "net_moment_μB_per_formula_unit": 0.0, "site_moments_μB": {"Ru": [0.73, -0.73]}, "with_spin_orbit": {"sizes_of_spin_moments_μB": {"Ru": 0.69}}, "without_it_on_the_same_k_points": {"sizes_of_spin_moments_μB": {"Ru": 0.71}}, "list_of_orders": [{"order": "spins opposed in none of the Ru–Ru pairs at 4.40 Å and all at 10.06 Å", "energy_meV_per_magnetic_atom": -2.5}, {"order": "parallel spins", "energy_meV_per_magnetic_atom": 0}, {"order": "spins opposed in none of the Ru–Ru pairs at 4.40 Å and half at 10.06 Å", "energy_meV_per_magnetic_atom": 0.1}, {"order": "the ground state's order (spins opposed in all of the Ru–Ru pairs at 4.40 Å and all at 10.06 Å)", "energy_meV_per_magnetic_atom": 0.3}]}, "structure": {"cell": {"a": 4.389, "c": 10.086}, "sites": [["La", "2g", 0, 0.5, 0.2494], ["Ru", "1a", 0, 0, 0], ["Pt", "1b", 0.5, 0.5, 0], ["Pt", "2g", 0, 0.5, 0.6213], ["As", "1c", 0.5, 0.5, 0.5], ["As", "1d", 0, 0, 0.5], ["As", "2g", 0, 0.5, 0.8689]], "relaxed_in": "r²SCAN", "starting_structure": "a calculated one from the Alexandria database"}, "ground_state": {"method": "r²SCAN", "program": "dft", "energy_above_hull_meV_per_atom": 101}, "notes_on_the_results": {"notes": ["By their coarse meshes of k-points, the list's energies can be several meV off.", "Spins are opposed in all of the Ru–Ru pairs at 4.39 Å and in none at 6.21 Å. The spins form alternating (111) layers, 3.0 Å apart.", "This is the lowest state found from nine collinear starts. The list's distances and energies, per Ru, are from rougher runs with fewer k-points, on the structure relaxed from parallel spins. With the two compared states relaxed and with the full k-points, this state lies 8.2 meV per Ru below parallel spins. The order that is lowest in the list ends 7.2 meV per Ru above this one. The list leaves out further states, from +0.5 up."]}}